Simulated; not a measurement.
{"material": "amorphous Dy₂Si₂O₇ on 3C-SiC", "family": "amorphous insulators on silicon, germanium and other cubic channels", "design": {"channel": "3C-SiC", "host": "Dy", "guest": "Si", "share": 0.5, "nitrogen": 0}, "what": "band alignment of amorphous Dy₂Si₂O₇ and 3C-SiC(001), as the mean of 10 stacks", "method": "A stack is periodic, with two abrupt interfaces on 3C-SiC(001), and has no native oxide, interlayer, hydrogen or fixed charge. Both of the channel's faces end in Si. The insulator has just enough extra anions to take the electrons of the faces' cut bonds. The insulator was melted and quenched between the faces by the learned potential PET-MAD, with every mass set to 25 u, under restraints that keep the channel whole, its back bonds free of anions, the anions apart and the film unpolarised. Then r²SCAN relaxed it for up to about eight steps at one k-point, with the channel's inner planes held, and lined up the two sides by the potentials at their atoms. The insulator's edges are medians over 6 cells of the glass alone, which PET-MAD quenched and r²SCAN relaxed. They are from PBE0 with 1/ε∞ of exact exchange, in one snapshot of PET-MAD's zero-point and 300 K vibrations. The channel's edges are HSE06's at r²SCAN's lattice, with the valence edge raised as spin–orbit coupling raises r²SCAN's. The code is our DFT code, but for the channel's lattice and spin–orbit shift and the glass's ε∞, which are VASP's. The optical permittivity is from r²SCAN in VASP.", "check_against_measurements": {"summary": "This method failed its check, against internal photoemission from one group on 12 channels and photoemission from seven groups on silicon. Between channels, a change in the insulator's conduction edge over the channel's valence edge was 0.68 eV off (root mean square), where 0.5 was allowed and predicting no change gives 0.70. A change of insulator was 0.69 eV off for electrons, against 0.64, and 0.87 for holes, against 0.92. Without silica, both were about twice as far off as predicting no change. Against internal photoemission, the conduction edges of insulators other than silica lay 0.5 eV too low on silicon, on average, and 0.5 eV too high on germanium. Barriers for holes were 0.7 eV too high on average, and Al₂O₃'s and HfO₂'s on silicon 0.9 to 2.3 eV too high. Nine of the alloy channels weren't compared, SiGe among them. The channel's gap, which the barrier for electrons subtracts, is unchecked, as are the density, the permittivity and the bonds.", "properties": {}}, "known_limit": "Where our DFT code holds a lanthanide's 4f shell in the core, it uses pslibrary's PAW files with an added f projector. That projector was set by agreement with VASP, so a repeat in VASP isn't wholly independent.", "caveats": ["The potential feels no long-range field, and it sets where the ions near the interface end up, and so the interface's dipole. Melting eight pairs again in r²SCAN moved their mean barriers by up to 0.7 eV, and the standard errors leave that out.", "A stack has a gap if r²SCAN gives it over 0.3 eV at its one k-point. The others are averaged in, and the mean is unsound if they are the majority.", "The learned potential treated Dy as Y. DFT has Dy with its 4f shell in the core, so the edges leave out any 4f levels.", "By our own rule, a cell is partly crystallised if its cations' strongest Bragg peak is over half a perfect crystal's. Glassy ones have 0.15 to 0.4 of it, and some lie between.", "The hybrid's gaps of these glasses can miss those of real films by about 2 eV either way. Silica's is 9.9 eV against a measured 8.9 (Afanas'ev and Stesmans, 2000)."], "against_photoemission": "This very pair wasn't compared. In the check's SiO₂ on 3C-SiC, the insulator's conduction edge over the channel's valence edge is within 0.1 eV of one group's measured value, and the barrier for holes is 1.09 eV above what follows from that group's gap of the insulator. This design may miss by another amount.", "percent_of_stacks_with_a_gap": 100.0, "channel_gap_ev": 2.221, "values": {"electron_barrier_ev": 3.267, "hole_barrier_ev": 1.771, "insulator_gap_ev": 7.259, "density_g_cm3": 5.435, "optical_permittivity": 2.987}, "standard_errors_of_sampling": {"electron_barrier_ev": 0.082, "hole_barrier_ev": 0.08, "insulator_gap_ev": 0.071, "density_g_cm3": 0.064, "optical_permittivity": 0.024}, "standard_deviation_between_stacks_ev": 0.204, "with_the_glass_edges_from": {"r2scan": {"electron_barrier_ev": 2.404, "hole_barrier_ev": 0.216}, "hse06": {"electron_barrier_ev": 2.728, "hole_barrier_ev": 0.948}, "dielectric_dependent_pbe0_at_rest": {"electron_barrier_ev": 3.356, "hole_barrier_ev": 1.883}}, "partly_crystallised_but_counted_with_the_rest": {"stacks": "0 of 10", "cells_of_the_glass": "0 of 6"}, "definitions": "The barrier for holes is the channel's valence edge less the insulator's, and that for electrons is the insulator's conduction edge less the channel's. By our own rule, the glass's valence edge passes over one filled level for every 20 anions, which in oxides usually puts it 0.2 to 0.7 eV under the highest, and with nitrogen can put it further. Its conduction edge passes over up to as many empty levels that are spread over fewer than ten atoms.", "run_times": ["r²SCAN and HSE06 on the channel's crystal in our DFT code (8 atoms): 9 s on 16 vCPUs (AMD EPYC).", "melt, quench and vibrations of the glass with PET-MAD, 6 runs (110 atoms): 1,764 to 3,794 s each on 4 vCPUs (AMD EPYC).", "r²SCAN relaxation of the glass in our DFT code, 6 runs (110 atoms): 126 to 556 s each on 16 vCPUs (AMD EPYC, Intel Xeon).", "levels of the glass in our DFT code, once with HSE06 and twice with dielectric-dependent PBE0, 6 runs (110 atoms): 210 to 660 s each on 16 vCPUs (AMD EPYC, Intel Xeon).", "melt and quench of the insulator on the channel with PET-MAD, 10 runs (238 atoms): 694 to 1,422 s each on 16 vCPUs (AMD EPYC, Intel Xeon).", "r²SCAN relaxation of the stack in our DFT code, 10 runs (238 atoms): 95 to 222 s each on 16 vCPUs (AMD EPYC, Intel Xeon)."]}